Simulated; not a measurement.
{"formula": "LaOBr", "space_group": "P4/nmm", "property": "the band gap in LAK, TASK, mTASK or HLE17, semilocal stand-ins for a hybrid", "method": {"name": "a meta-GGA made for gaps, starting from the crystal as relaxed in r²SCAN", "program": "VASP 6.6.1", "settings": {"functional": "TASK"}, "run_in": "TASK", "in_general": "Each meta-GGA is self-consistent on the ground state's structure and magnetic order, without spin–orbit coupling. Against measured gaps, our mean signed errors for s–p semiconductors and for insulators over 4.5 eV were: TASK +0.1 and −0.5 eV, mTASK +0.4 and +0.5, LAK −0.2 and −2.4, HLE17 −0.3 and −1.7, and r²SCAN −0.6 and −2.5. All were low for oxides with empty d shells, and TASK averaged −0.7 in oxides and fluorides. VASP gives the levels, and our own scripts find the band edges. Any check in GPAW calls Libxc through a wrapper of our own for LAK and HLE17, and makes some of its PAW files afresh."}, "values": {"band_gap_in_TASK_in_eV": 5.19, "excess_of_the_least_direct_gap_over_the_band_gap_in_TASK_in_eV": 0}, "structure": {"origin_choice": 2, "cell": {"a": 4.142, "c": 7.647}, "sites": [["La", "2c", 0.25, 0.25, 0.1572], ["O", "2a", 0.75, 0.25, 0], ["Br", "2c", 0.25, 0.25, 0.6427]], "relaxed_in": "r²SCAN", "starting_structure": "a measured one from the Crystallography Open Database"}, "notes_on_the_results": {"notes": ["Band gap in TASK, by VASP, on the structure that r²SCAN gave: 5.19 eV, direct, at Γ.", "Band gap in r²SCAN itself, by our DFT code in the ground state: 4.29 eV, direct, at Γ."]}, "run_times": {"this_calculation": ["VASP, TASK ground state and band-edge search (6 atoms, 64 k-points): 88 s on 16 vCPUs (AMD EPYC)."]}}